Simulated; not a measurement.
{"series": "Co adatoms on faces of Al", "what_changes": "the face", "about": "These values are gathered from the members' own records, and the series may have further members that aren't given here. A pair of members is compared in the methods that have both. The methods disagree on it if two put it in opposite orders, each by more than any stated margin, and it's otherwise too close to tell if one is within that margin. Signs are counted likewise. A percentage is null where the mean size is within the margin. Agreement between methods doesn't show that they're right.", "quantities": [{"quantity": "adsorption energy, in eV", "methods_and_checks": ["Plane-wave PAW in the DFT code. Sites and paths were searched on a learned potential that was corrected to each member's first method, and were converged in every semilocal one, while any hybrid's values are single points. An adsorption energy is from the clean slab and the free atom, and is negative where the atom binds. Against 26 measured adsorption energies of metal atoms, nearly all on metals, r²SCAN+rVV10's median error is 26% (0.53 eV; always guessing the measured median gives 15%), and it binds too strongly in 21. That misses our mark of 10%."], "members": [{"member": "Al(100)", "note": "Its own record lists a doubt, and the adatom is only metastable on the surface.", "r²SCAN+rVV10": -4.856, "PBEsol": -6.23, "RPBE": -4.794}, {"member": "Al(110)", "note": "Its own record lists a doubt, and the adatom is only metastable on the surface. A rearranged structure has an adsorption energy of -5.09 eV in r²SCAN+rVV10.", "r²SCAN+rVV10": -4.492, "PBEsol": -5.821, "RPBE": -4.432}, {"member": "Al(111)", "note": "Its own record lists a doubt, and the adatom is only metastable on the surface. A rearranged structure has an adsorption energy of -4.75 eV in r²SCAN+rVV10.", "r²SCAN+rVV10": -3.165, "PBEsol": -4.297, "RPBE": -3.125}], "agreement": {"margin": 0.02, "all methods": {"on_each_member's_sign": {"agree": 3, "disagree": 0}, "on_each_pair's_order": {"agree": 3, "disagree": 0}}, "PBEsol against r²SCAN+rVV10": {"on_each_member's_sign": {"agree": 3, "disagree": 0}, "on_each_pair's_order": {"agree": 3, "disagree": 0}, "mean_difference": -1.28, "mean_absolute_difference_as_percent_of_the_mean_size": 30.6, "mean_absolute_difference_in_changes_between_members_as_percent_of_their_mean_size": 14.3}, "RPBE against r²SCAN+rVV10": {"on_each_member's_sign": {"agree": 3, "disagree": 0}, "on_each_pair's_order": {"agree": 3, "disagree": 0}, "mean_difference": 0.054, "mean_absolute_difference_as_percent_of_the_mean_size": 1.3, "mean_absolute_difference_in_changes_between_members_as_percent_of_their_mean_size": 1.3}}}, {"quantity": "barrier for hopping, in the easiest direction, in eV", "methods_and_checks": ["Plane-wave PAW in the DFT code. Sites and paths were searched on a learned potential that was corrected to each member's first method, and were converged in every semilocal one, while any hybrid's values are single points. A barrier for hopping is the highest saddle on the lowest route that was found from the adatom's lowest site to a copy of it, less that site's energy. On flat faces, mostly of metals, r²SCAN+rVV10's barriers have a median error of 26% against 87 measurements, which misses our mark of 20%."], "members": [{"member": "Al(110)", "note": "Its own record lists a doubt, and the adatom is only metastable on the surface. A rearranged structure has an adsorption energy of -5.09 eV in r²SCAN+rVV10.", "r²SCAN+rVV10": 0.708, "PBEsol": 0.746, "RPBE": 0.692}, {"member": "Al(111)", "note": "Its own record lists a doubt, and the adatom is only metastable on the surface. A rearranged structure has an adsorption energy of -4.75 eV in r²SCAN+rVV10.", "r²SCAN+rVV10": 0.118, "PBEsol": 0.208, "RPBE": 0.163}], "agreement": {"margin": 0.02, "all methods": {"on_each_member's_sign": {"agree": 2, "disagree": 0}, "on_each_pair's_order": {"agree": 1, "disagree": 0}}, "PBEsol against r²SCAN+rVV10": {"on_each_member's_sign": {"agree": 2, "disagree": 0}, "on_each_pair's_order": {"agree": 1, "disagree": 0}, "mean_difference": 0.064, "mean_absolute_difference_as_percent_of_the_mean_size": 15.5, "mean_absolute_difference_in_changes_between_members_as_percent_of_their_mean_size": 8.8}, "RPBE against r²SCAN+rVV10": {"on_each_member's_sign": {"agree": 2, "disagree": 0}, "on_each_pair's_order": {"agree": 1, "disagree": 0}, "mean_difference": 0.0145, "mean_absolute_difference_as_percent_of_the_mean_size": 7.4, "mean_absolute_difference_in_changes_between_members_as_percent_of_their_mean_size": 10.3}}}, {"quantity": "barrier for exchange with a surface atom, in eV", "methods_and_checks": ["Plane-wave PAW in the DFT code. Sites and paths were searched on a learned potential that was corrected to each member's first method, and were converged in every semilocal one, while any hybrid's values are single points. In an exchange the adatom takes a surface atom's place, and that atom becomes the adatom. On flat faces, mostly of metals, r²SCAN+rVV10's barriers have a median error of 26% against 87 measurements, which misses our mark of 20%."], "members": [{"member": "Al(110)", "note": "Its own record lists a doubt, and the adatom is only metastable on the surface. A rearranged structure has an adsorption energy of -5.09 eV in r²SCAN+rVV10.", "r²SCAN+rVV10": 0.471, "PBEsol": 0.408, "RPBE": 0.413}, {"member": "Al(111)", "note": "Its own record lists a doubt, and the adatom is only metastable on the surface. A rearranged structure has an adsorption energy of -4.75 eV in r²SCAN+rVV10.", "RPBE": 0.131}]}]}